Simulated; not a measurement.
{"formula": "Mg3(PO4)2·8H2O", "space_group": "C2/m", "property": "Bader charges", "method": {"name": "r²SCAN+rVV10, with Bader's analysis of the density", "program": "our DFT code", "known_error": "In our tests on over 100 crystals, our DFT code's and VASP's mean charges of an element differed by 0.01 e in the median, and by about 0.3 e at most, in perchlorates, where our DFT code's match a calculation with all the electrons."}, "notes": ["Sites are numbered by element in the order of the structure's list, and are given only where an element's atoms differ by 0.05 e or more.", "A Bader charge is not an oxidation state: in a salt it's usually smaller, and in an alloy it also counts how the atoms share the space.", "Our own script averages the atoms' charges, and gives any maximum of the density on a bond between two like atoms of a non-metal or metalloid to those atoms.", "The remaining notes are on the crystal's structure and ground state.", "The gap in r²SCAN+rVV10 is typically 20 to 30% too narrow, by our tests."], "values": {"mean_charges_e": {"Mg": 1.77, "H": 0.64, "P": 3.87, "O": -1.45}, "charges_of_unlike_sites_e": {"O1": -1.58, "O2": -1.63, "O3": -1.3, "O4": -1.32, "O5": -1.58}, "mean_basin_volumes_Å3": {"Mg": 4.6, "H": 1.7, "P": 2.7, "O": 15.2}}, "structure": {"cell": {"a": 9.964, "b": 13.008, "c": 4.628, "beta": 104.97}, "sites": [["Mg", "2a", 0, 0, 0], ["Mg", "4g", 0, 0.3874, 0], ["H", "8j", 0.0381, 0.2152, 0.2825], ["H", "8j", 0.1261, 0.0824, 0.6376], ["H", "8j", 0.1289, 0.3009, 0.4863], ["H", "8j", 0.1895, 0.1285, 0.9572], ["P", "4i", 0.3143, 0, 0.3849], ["O", "4i", 0.1566, 0, 0.3759], ["O", "4i", 0.3961, 0, 0.7155], ["O", "8j", 0.1005, 0.273, 0.2821], ["O", "8j", 0.0998, 0.115, 0.8089], ["O", "8j", 0.1557, 0.4012, 0.7716]], "relaxed_in": "r²SCAN+rVV10", "starting_structure": "a calculated one from the Materials Project"}, "ground_state": {"method": "r²SCAN+rVV10", "program": "our DFT code", "energy_above_hull_meV_per_atom": 0, "magnetic_order": "none"}, "run_times": {"this_property": ["Our DFT code, r²SCAN+rVV10 single point with Bader charges (37 atoms, 144 k-points): 13 s on 16 vCPUs (AMD EPYC)."]}}